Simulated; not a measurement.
{"series": "on α-cristobalite SiO₂(101) with 4.9 single silanols per nm²: first HfI₄ binds at O–H and loses I as HI; and in this step HY replaces the grafted group's I with Y, releasing HI", "what_changes": "the molecule HY", "about": "These values are gathered from the members' own records, and the series may have further members that aren't given here. A pair of members is compared in the methods that have both. The methods disagree on it if two put it in opposite orders, each by more than any stated margin, and it's otherwise too close to tell if one is within that margin. Signs are counted likewise. A percentage is null where the mean size is within the margin. Agreement between methods doesn't show that they're right.", "quantities": [{"quantity": "the barrier from the lowest earlier minimum on the surface to the saddle, in eV", "methods_and_checks": ["Plane-wave PAW DFT on slabs in the DFT code, with no zero-point terms. A learned potential proposed the structures, r²SCAN+rVV10 converged them, and any other method is a single point on those. This sort of step missed our check against measurements. Against 4 measured apparent activation energies, of silanes with silica's OH and of water with Al–CH₃, with zero-point terms added, r²SCAN+rVV10 was off by 0.27 eV on average (31% of their mean size), and too low in 2. On the same structures the error was 0.26 eV (30%) in HSE06-D3(BJ), 0.28 eV (33%) in rev-vdW-DF2, 0.48 eV (56%) in RPBE. Of 5 differences over 0.3 eV between those cases, r²SCAN+rVV10 had the right sign in 3, and was off by 0.45 eV (55%) on average. One reference was measured in supercritical CO₂, and one is our slope through two measured rates. No barrier of a metal precursor, or on a nitride, was checked. As a rough test of energies, one molecule's ligand exchanges in r²SCAN+rVV10 released this share of a whole cycle's measured heat, which includes the film's condensation: 72% for Al₂O₃. RPBE has no dispersion term, so can put a state that dispersion binds, as it does a large adsorbed molecule, far too high. The methods' agreement is therefore also counted without it."], "members": [{"member": "H₂O", "r²SCAN+rVV10": 1.06, "HSE06-D3(BJ)": 1.13, "rev-vdW-DF2": 0.97, "RPBE": 1.1, "ωB97M-V": 1.17}, {"member": "H₂S", "r²SCAN+rVV10": 0.88, "HSE06-D3(BJ)": 0.95, "rev-vdW-DF2": 0.87, "RPBE": 0.98, "ωB97M-V": 1.09}, {"member": "NH₃", "note": "Its own record lists a doubt.", "r²SCAN+rVV10": 1.81, "HSE06-D3(BJ)": 1.87, "rev-vdW-DF2": 1.68, "RPBE": 1.76, "ωB97M-V": 2.07}], "agreement": {"margin": 0.03, "all methods but RPBE": {"on_each_member's_sign": {"agree": 3, "disagree": 0}, "on_each_pair's_order": {"agree": 3, "disagree": 0}}, "all methods": {"on_each_member's_sign": {"agree": 3, "disagree": 0}, "on_each_pair's_order": {"agree": 3, "disagree": 0}}, "HSE06-D3(BJ) against r²SCAN+rVV10": {"on_each_member's_sign": {"agree": 3, "disagree": 0}, "on_each_pair's_order": {"agree": 3, "disagree": 0}, "mean_difference": 0.0667, "mean_absolute_difference_as_percent_of_the_mean_size": 5.3, "mean_absolute_difference_in_changes_between_members_as_percent_of_their_mean_size": 1.1}, "rev-vdW-DF2 against r²SCAN+rVV10": {"on_each_member's_sign": {"agree": 3, "disagree": 0}, "on_each_pair's_order": {"agree": 3, "disagree": 0}, "mean_difference": -0.0767, "mean_absolute_difference_as_percent_of_the_mean_size": 6.1, "mean_absolute_difference_in_changes_between_members_as_percent_of_their_mean_size": 12.9}, "ωB97M-V against r²SCAN+rVV10": {"on_each_member's_sign": {"agree": 3, "disagree": 0}, "on_each_pair's_order": {"agree": 3, "disagree": 0}, "mean_difference": 0.193, "mean_absolute_difference_as_percent_of_the_mean_size": 15.5, "mean_absolute_difference_in_changes_between_members_as_percent_of_their_mean_size": 16.1}, "RPBE against r²SCAN+rVV10": {"on_each_member's_sign": {"agree": 3, "disagree": 0}, "on_each_pair's_order": {"agree": 3, "disagree": 0}, "mean_difference": 0.03, "mean_absolute_difference_as_percent_of_the_mean_size": 5.1, "mean_absolute_difference_in_changes_between_members_as_percent_of_their_mean_size": 16.1}}}, {"quantity": "the largest rise on the whole way from the reactants to the products, any desorption included, in eV", "methods_and_checks": ["Plane-wave PAW DFT on slabs in the DFT code, with no zero-point terms. A learned potential proposed the structures, r²SCAN+rVV10 converged them, and any other method is a single point on those. This sort of step missed our check against measurements. Against 4 measured apparent activation energies, of silanes with silica's OH and of water with Al–CH₃, with zero-point terms added, r²SCAN+rVV10 was off by 0.27 eV on average (31% of their mean size), and too low in 2. On the same structures the error was 0.26 eV (30%) in HSE06-D3(BJ), 0.28 eV (33%) in rev-vdW-DF2, 0.48 eV (56%) in RPBE. Of 5 differences over 0.3 eV between those cases, r²SCAN+rVV10 had the right sign in 3, and was off by 0.45 eV (55%) on average. One reference was measured in supercritical CO₂, and one is our slope through two measured rates. No barrier of a metal precursor, or on a nitride, was checked. As a rough test of energies, one molecule's ligand exchanges in r²SCAN+rVV10 released this share of a whole cycle's measured heat, which includes the film's condensation: 72% for Al₂O₃. RPBE has no dispersion term, so can put a state that dispersion binds, as it does a large adsorbed molecule, far too high. The methods' agreement is therefore also counted without it."], "members": [{"member": "H₂O", "r²SCAN+rVV10": 1.22, "HSE06-D3(BJ)": 1.39, "rev-vdW-DF2": 1.07, "RPBE": 1.1, "ωB97M-V": 1.19}, {"member": "H₂S", "r²SCAN+rVV10": 1.06, "HSE06-D3(BJ)": 1.18, "rev-vdW-DF2": 1.0, "RPBE": 0.98, "ωB97M-V": 1.09}, {"member": "NH₃", "note": "Its own record lists a doubt.", "r²SCAN+rVV10": 2.08, "HSE06-D3(BJ)": 2.15, "rev-vdW-DF2": 1.89, "RPBE": 1.76, "ωB97M-V": 2.09}], "agreement": {"margin": 0.03, "all methods but RPBE": {"on_each_member's_sign": {"agree": 3, "disagree": 0}, "on_each_pair's_order": {"agree": 3, "disagree": 0}}, "all methods": {"on_each_member's_sign": {"agree": 3, "disagree": 0}, "on_each_pair's_order": {"agree": 3, "disagree": 0}}, "HSE06-D3(BJ) against r²SCAN+rVV10": {"on_each_member's_sign": {"agree": 3, "disagree": 0}, "on_each_pair's_order": {"agree": 3, "disagree": 0}, "mean_difference": 0.12, "mean_absolute_difference_as_percent_of_the_mean_size": 8.3, "mean_absolute_difference_in_changes_between_members_as_percent_of_their_mean_size": 9.8}, "rev-vdW-DF2 against r²SCAN+rVV10": {"on_each_member's_sign": {"agree": 3, "disagree": 0}, "on_each_pair's_order": {"agree": 3, "disagree": 0}, "mean_difference": -0.133, "mean_absolute_difference_as_percent_of_the_mean_size": 9.2, "mean_absolute_difference_in_changes_between_members_as_percent_of_their_mean_size": 12.7}, "ωB97M-V against r²SCAN+rVV10": {"on_each_member's_sign": {"agree": 3, "disagree": 0}, "on_each_pair's_order": {"agree": 3, "disagree": 0}, "mean_difference": 0.00333, "mean_absolute_difference_as_percent_of_the_mean_size": 1.6, "mean_absolute_difference_in_changes_between_members_as_percent_of_their_mean_size": 5.9}, "RPBE against r²SCAN+rVV10": {"on_each_member's_sign": {"agree": 3, "disagree": 0}, "on_each_pair's_order": {"agree": 3, "disagree": 0}, "mean_difference": -0.173, "mean_absolute_difference_as_percent_of_the_mean_size": 11.9, "mean_absolute_difference_in_changes_between_members_as_percent_of_their_mean_size": 23.5}}}, {"quantity": "the saddle's energy from the gas, in eV", "methods_and_checks": ["Plane-wave PAW DFT on slabs in the DFT code, with no zero-point terms. A learned potential proposed the structures, r²SCAN+rVV10 converged them, and any other method is a single point on those. This sort of step missed our check against measurements. Against 4 measured apparent activation energies, of silanes with silica's OH and of water with Al–CH₃, with zero-point terms added, r²SCAN+rVV10 was off by 0.27 eV on average (31% of their mean size), and too low in 2. On the same structures the error was 0.26 eV (30%) in HSE06-D3(BJ), 0.28 eV (33%) in rev-vdW-DF2, 0.48 eV (56%) in RPBE. Of 5 differences over 0.3 eV between those cases, r²SCAN+rVV10 had the right sign in 3, and was off by 0.45 eV (55%) on average. One reference was measured in supercritical CO₂, and one is our slope through two measured rates. No barrier of a metal precursor, or on a nitride, was checked. As a rough test of energies, one molecule's ligand exchanges in r²SCAN+rVV10 released this share of a whole cycle's measured heat, which includes the film's condensation: 72% for Al₂O₃. RPBE has no dispersion term, so can put a state that dispersion binds, as it does a large adsorbed molecule, far too high. The methods' agreement is therefore also counted without it."], "members": [{"member": "H₂O", "r²SCAN+rVV10": -0.1, "HSE06-D3(BJ)": -0.02, "rev-vdW-DF2": -0.06, "RPBE": 0.32, "ωB97M-V": 0.06}, {"member": "H₂S", "r²SCAN+rVV10": 0.35, "HSE06-D3(BJ)": 0.35, "rev-vdW-DF2": 0.35, "RPBE": 0.79, "ωB97M-V": 0.62}, {"member": "NH₃", "note": "Its own record lists a doubt.", "r²SCAN+rVV10": 0.59, "HSE06-D3(BJ)": 0.67, "rev-vdW-DF2": 0.56, "RPBE": 1.04, "ωB97M-V": 0.82}], "agreement": {"margin": 0.03, "all methods but RPBE": {"on_each_member's_sign": {"agree": 2, "disagree": 1}, "on_each_pair's_order": {"agree": 3, "disagree": 0}}, "all methods": {"on_each_member's_sign": {"agree": 2, "disagree": 1}, "on_each_pair's_order": {"agree": 3, "disagree": 0}}, "HSE06-D3(BJ) against r²SCAN+rVV10": {"on_each_member's_sign": {"agree": 2, "disagree": 0, "too_close_to_tell": 1}, "on_each_pair's_order": {"agree": 3, "disagree": 0}, "mean_difference": 0.0533, "mean_absolute_difference_as_percent_of_the_mean_size": 15.4, "mean_absolute_difference_in_changes_between_members_as_percent_of_their_mean_size": 11.6}, "rev-vdW-DF2 against r²SCAN+rVV10": {"on_each_member's_sign": {"agree": 3, "disagree": 0}, "on_each_pair's_order": {"agree": 3, "disagree": 0}, "mean_difference": 0.00333, "mean_absolute_difference_as_percent_of_the_mean_size": 6.7, "mean_absolute_difference_in_changes_between_members_as_percent_of_their_mean_size": 10.1}, "ωB97M-V against r²SCAN+rVV10": {"on_each_member's_sign": {"agree": 2, "disagree": 1}, "on_each_pair's_order": {"agree": 3, "disagree": 0}, "mean_difference": 0.22, "mean_absolute_difference_as_percent_of_the_mean_size": 63.5, "mean_absolute_difference_in_changes_between_members_as_percent_of_their_mean_size": 15.9}, "RPBE against r²SCAN+rVV10": {"on_each_member's_sign": {"agree": 2, "disagree": 1}, "on_each_pair's_order": {"agree": 3, "disagree": 0}, "mean_difference": 0.437, "mean_absolute_difference_as_percent_of_the_mean_size": 126.0, "mean_absolute_difference_in_changes_between_members_as_percent_of_their_mean_size": 4.3}}}, {"quantity": "the adsorption energy, in eV", "methods_and_checks": ["Plane-wave PAW DFT on slabs in the DFT code, with no zero-point terms. A learned potential proposed the structures, r²SCAN+rVV10 converged them, and any other method is a single point on those. This sort of step missed our check against measurements. Against 4 measured apparent activation energies, of silanes with silica's OH and of water with Al–CH₃, with zero-point terms added, r²SCAN+rVV10 was off by 0.27 eV on average (31% of their mean size), and too low in 2. On the same structures the error was 0.26 eV (30%) in HSE06-D3(BJ), 0.28 eV (33%) in rev-vdW-DF2, 0.48 eV (56%) in RPBE. Of 5 differences over 0.3 eV between those cases, r²SCAN+rVV10 had the right sign in 3, and was off by 0.45 eV (55%) on average. One reference was measured in supercritical CO₂, and one is our slope through two measured rates. No barrier of a metal precursor, or on a nitride, was checked. As a rough test of energies, one molecule's ligand exchanges in r²SCAN+rVV10 released this share of a whole cycle's measured heat, which includes the film's condensation: 72% for Al₂O₃. RPBE has no dispersion term, so can put a state that dispersion binds, as it does a large adsorbed molecule, far too high. The methods' agreement is therefore also counted without it."], "members": [{"member": "H₂O", "note": "In its adsorbed state a bond of the surface's own has already changed.", "r²SCAN+rVV10": -1.16, "HSE06-D3(BJ)": -1.16, "rev-vdW-DF2": -1.04, "RPBE": -0.78, "ωB97M-V": -1.12}, {"member": "H₂S", "r²SCAN+rVV10": -0.53, "HSE06-D3(BJ)": -0.61, "rev-vdW-DF2": -0.52, "RPBE": -0.19, "ωB97M-V": -0.46}, {"member": "NH₃", "note": "Its own record lists a doubt.", "r²SCAN+rVV10": -1.22, "HSE06-D3(BJ)": -1.2, "rev-vdW-DF2": -1.12, "RPBE": -0.73, "ωB97M-V": -1.24}], "agreement": {"margin": 0.03, "all methods but RPBE": {"on_each_member's_sign": {"agree": 3, "disagree": 0}, "on_each_pair's_order": {"agree": 3, "disagree": 0}}, "all methods": {"on_each_member's_sign": {"agree": 3, "disagree": 0}, "on_each_pair's_order": {"agree": 2, "disagree": 1}}, "HSE06-D3(BJ) against r²SCAN+rVV10": {"on_each_member's_sign": {"agree": 3, "disagree": 0}, "on_each_pair's_order": {"agree": 3, "disagree": 0}, "mean_difference": -0.02, "mean_absolute_difference_as_percent_of_the_mean_size": 3.4, "mean_absolute_difference_in_changes_between_members_as_percent_of_their_mean_size": 14.5}, "rev-vdW-DF2 against r²SCAN+rVV10": {"on_each_member's_sign": {"agree": 3, "disagree": 0}, "on_each_pair's_order": {"agree": 3, "disagree": 0}, "mean_difference": 0.0767, "mean_absolute_difference_as_percent_of_the_mean_size": 7.9, "mean_absolute_difference_in_changes_between_members_as_percent_of_their_mean_size": 15.9}, "ωB97M-V against r²SCAN+rVV10": {"on_each_member's_sign": {"agree": 3, "disagree": 0}, "on_each_pair's_order": {"agree": 3, "disagree": 0}, "mean_difference": 0.03, "mean_absolute_difference_as_percent_of_the_mean_size": 4.5, "mean_absolute_difference_in_changes_between_members_as_percent_of_their_mean_size": 13.0}, "RPBE against r²SCAN+rVV10": {"on_each_member's_sign": {"agree": 3, "disagree": 0}, "on_each_pair's_order": {"agree": 2, "disagree": 1}, "mean_difference": 0.403, "mean_absolute_difference_as_percent_of_the_mean_size": 41.6, "mean_absolute_difference_in_changes_between_members_as_percent_of_their_mean_size": 21.7}}}, {"quantity": "the reaction energy, in eV", "methods_and_checks": ["Plane-wave PAW DFT on slabs in the DFT code, with no zero-point terms. A learned potential proposed the structures, r²SCAN+rVV10 converged them, and any other method is a single point on those. This sort of step missed our check against measurements. Against 4 measured apparent activation energies, of silanes with silica's OH and of water with Al–CH₃, with zero-point terms added, r²SCAN+rVV10 was off by 0.27 eV on average (31% of their mean size), and too low in 2. On the same structures the error was 0.26 eV (30%) in HSE06-D3(BJ), 0.28 eV (33%) in rev-vdW-DF2, 0.48 eV (56%) in RPBE. Of 5 differences over 0.3 eV between those cases, r²SCAN+rVV10 had the right sign in 3, and was off by 0.45 eV (55%) on average. One reference was measured in supercritical CO₂, and one is our slope through two measured rates. No barrier of a metal precursor, or on a nitride, was checked. As a rough test of energies, one molecule's ligand exchanges in r²SCAN+rVV10 released this share of a whole cycle's measured heat, which includes the film's condensation: 72% for Al₂O₃. RPBE has no dispersion term, so can put a state that dispersion binds, as it does a large adsorbed molecule, far too high. The methods' agreement is therefore also counted without it."], "members": [{"member": "H₂O", "r²SCAN+rVV10": 0.06, "HSE06-D3(BJ)": 0.24, "rev-vdW-DF2": 0.03, "RPBE": -0.04, "ωB97M-V": 0.07}, {"member": "H₂S", "r²SCAN+rVV10": 0.45, "HSE06-D3(BJ)": 0.5, "rev-vdW-DF2": 0.4, "RPBE": 0.32, "ωB97M-V": 0.49}, {"member": "NH₃", "note": "Its own record lists a doubt.", "r²SCAN+rVV10": 0.65, "HSE06-D3(BJ)": 0.78, "rev-vdW-DF2": 0.6, "RPBE": 0.48, "ωB97M-V": 0.65}], "agreement": {"margin": 0.03, "all methods but RPBE": {"on_each_member's_sign": {"agree": 2, "disagree": 0, "too_close_to_tell": 1}, "on_each_pair's_order": {"agree": 3, "disagree": 0}}, "all methods": {"on_each_member's_sign": {"agree": 2, "disagree": 1}, "on_each_pair's_order": {"agree": 3, "disagree": 0}}, "HSE06-D3(BJ) against r²SCAN+rVV10": {"on_each_member's_sign": {"agree": 3, "disagree": 0}, "on_each_pair's_order": {"agree": 3, "disagree": 0}, "mean_difference": 0.12, "mean_absolute_difference_as_percent_of_the_mean_size": 31.0, "mean_absolute_difference_in_changes_between_members_as_percent_of_their_mean_size": 22.0}, "rev-vdW-DF2 against r²SCAN+rVV10": {"on_each_member's_sign": {"agree": 2, "disagree": 0, "too_close_to_tell": 1}, "on_each_pair's_order": {"agree": 3, "disagree": 0}, "mean_difference": -0.0433, "mean_absolute_difference_as_percent_of_the_mean_size": 11.2, "mean_absolute_difference_in_changes_between_members_as_percent_of_their_mean_size": 3.4}, "ωB97M-V against r²SCAN+rVV10": {"on_each_member's_sign": {"agree": 3, "disagree": 0}, "on_each_pair's_order": {"agree": 3, "disagree": 0}, "mean_difference": 0.0167, "mean_absolute_difference_as_percent_of_the_mean_size": 4.3, "mean_absolute_difference_in_changes_between_members_as_percent_of_their_mean_size": 6.8}, "RPBE against r²SCAN+rVV10": {"on_each_member's_sign": {"agree": 2, "disagree": 1}, "on_each_pair's_order": {"agree": 3, "disagree": 0}, "mean_difference": -0.133, "mean_absolute_difference_as_percent_of_the_mean_size": 34.5, "mean_absolute_difference_in_changes_between_members_as_percent_of_their_mean_size": 11.9}}}]}